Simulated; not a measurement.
{"material": "amorphous SiO₂/largely crystalline HfO₂ with an oxide layer of 75% P and 25% Pa", "family": "dipole layers between amorphous silica and largely crystalline hafnia", "design": {"dopant": "P", "codopant": "Pa", "share": 25}, "added_cations_1e14_per_cm2": {"P": 5.44, "Pa": 1.81}, "method": "Learned potentials made this structure. NEP89 quenched the two films, and PET-MAD relaxed them, and then, with every mass set to 25 u, melted the middle of the stack at 5000 K, held it at 3200 K for 4.5 ps, cooled it to 1400 K in 9 ps and then to 100 K, and relaxed it. r²SCAN at 500 eV (PAW, Γ point, dipole correction) then relaxed it for up to 12 steps, towards 0.12 eV/Å. Atoms tagged 0 stayed where the potentials put them, and those tagged 2 moved as one body. The undoped stacks' and crystalline oxides' values were calculated beforehand in the DFT code, with the same PAW files. A threshold shift is the vacuum step of a blank, which is the same stack with a layer of HfO₂, less this stack's. In trials with P alone, no chain of bonds joined the silica to the hafnia in 3 of 16 cells. The shift of such a cell is that of two separate faces with the oxide between them, and not of a bonded gate stack.", "check_against_measurements": "This method missed its check: for six elements, differences between mean shifts were 0.32 V off, where 0.25 was allowed and predicting no change gives 0.44. That supports a large change's direction, and not its size. The other quantities are unchecked. No measured shift was compared for P. No measured shift was compared for Pa.", "limits": "There is no silicon channel, gate metal or fixed charge, and the layer was put at the interface by hand. The potentials have no explicit long-range electrostatics. PET-MAD's energies favour large dipoles more than r²SCAN's do, so it probably exaggerates differences between layers. The slab's free faces can set its gap. The melt's height is fixed by an assumed volume for each oxide, which the added thickness mostly repeats.", "note": "This is one small glass. Its step scatters from glass to glass by 0.6 to 1.2 V, depending on the layer, so only the mean of many is a prediction. A state's shares are as the DFT code divides it among the atoms, and another division would give other shares.", "zero_of_the_shifts": "The blank only adds HfO₂ to HfO₂, which should shift nothing, yet its vacuum step lies 0.26 ± 0.05 V from that of the stack with no layer, for an unknown cause. So the zero of these shifts is unsure by about that much, and those from the blank were mostly more negative than the measured ones.", "threshold_shift_of_all_cells_V": {"mean": -0.594, "standard_error": 0.094, "cells": 126, "mean_from_the_stack_with_no_layer": -0.326}, "r2SCAN": {"vacuum_step_hafnia_less_silica_eV": -0.202, "slab_gap_eV": 2.582, "highest_filled_state_shares": {"O": 0.93, "Si": 0.0, "Hf": 0.06, "P": 0.01, "Pa": 0.01}, "lowest_empty_state_shares": {"O": 0.09, "Si": 0.0, "Hf": 0.0, "P": 0.0, "Pa": 0.9}, "threshold_shift_V": -0.532, "largest_force_left_eV_per_angstrom": 0.859, "dopants": {"P": {"effective_coordination_number": 3.93, "oxygen_bond_angstrom": 1.535, "share_of_its_oxygens_on_Si": 0.21, "share_of_its_oxygens_on_Hf": 0.71}, "Pa": {"effective_coordination_number": 3.84, "oxygen_bond_angstrom": 2.079, "share_of_its_oxygens_on_Si": 0.3, "share_of_its_oxygens_on_Hf": 0.4}}, "Si_O_Si_bridges": 43, "oxygens_on_one_Si": 10, "O_O_bonds": 0}, "structure_from_the_learned_potentials": {"cell_angstrom": [10.5, 10.5, 30.0], "elements": "O O Si O O O O O O O Si O O O Si Si O O Si Si O O Si Si O O Si O Si Si O Si Si Si Si Si O Si Si O Si O Si O O O O O Si O O O O O O Si O O O O O O O Si O O Si O O O O O O Hf Hf Hf O O O Hf O O O O O Hf O O O Hf Hf Hf O O O Hf O O O O O Hf O O O O O O O Hf O O O O Hf O Hf O O Hf Hf O O O Hf O O O O O Hf O Hf Hf Hf Hf O Hf O O O Hf O Hf P O O O Pa O Pa O O O O P P O O O O O O P O O O P O P O O", "tags": "1010001011010010111101101000001110001111111110101111000010000010000101112211222121112211111212222121121221212212111112122111222222211112111222211111111111111111111111111111", "positions_angstrom": [[8.829, 8.841, 10.088], [10.096, 2.97, 6.113], [1.576, 9.035, 12.837], [10.276, 7.886, 8.237], [8.275, 9.634, 7.593], [0.673, 5.413, 7.355], [6.65, 3.711, 10.862], [6.567, 9.819, 5.448], [0.633, 5.91, 9.668], [0.906, 10.379, 13.473], [7.968, 6.648, 6.462], [4.95, 6.308, 13.318], [10.433, 0.871, 7.658], [6.603, 4.826, 8.454], [5.94, 7.224, 12.287], [10.237, 1.318, 6.103], [4.755, 10.301, 13.899], [1.086, 9.727, 16.55], [6.392, 3.255, 12.394], [3.383, 3.173, 12.704], [8.426, 7.992, 5.606], [6.552, 1.683, 12.61], [2.911, 3.364, 15.502], [3.906, 7.888, 8.012], [5.267, 8.609, 11.722], [9.047, 0.356, 5.479], [1.273, 0.52, 8.489], [5.052, 3.951, 6.633], [8.095, 9.594, 5.98], [8.754, 8.41, 8.545], [6.283, 6.282, 10.985], [4.058, 9.275, 10.839], [3.579, 1.664, 9.885], [2.573, 0.771, 5.949], [4.541, 2.48, 7.084], [5.128, 10.182, 6.114], [2.772, 9.374, 11.777], [10.069, 0.673, 13.053], [10.198, 9.484, 10.732], [7.114, 7.82, 13.234], [6.987, 5.094, 10.057], [4.147, 7.285, 15.438], [0.456, 3.645, 12.482], [3.48, 2.343, 11.337], [2.019, 4.093, 12.557], [2.347, 10.496, 7.385], [4.318, 0.242, 10.177], [4.578, 6.407, 7.864], [9.996, 4.698, 9.796], [10.48, 3.713, 10.961], [8.578, 5.388, 10.172], [9.674, 0.302, 11.518], [7.896, 7.128, 8.031], [5.435, 1.147, 6.795], [3.135, 2.264, 6.288], [9.962, 4.317, 7.076], [4.905, 3.757, 12.844], [4.354, 2.448, 8.69], [2.32, 7.533, 7.774], [6.473, 6.124, 6.105], [8.878, 5.3, 6.352], [1.109, 0.936, 5.268], [3.961, 8.312, 9.552], [0.96, 6.769, 8.249], [9.624, 3.639, 8.522], [4.681, 8.892, 6.999], [5.628, 5.337, 7.256], [2.034, 1.634, 9.364], [3.78, 10.468, 5.19], [0.4, 8.48, 11.805], [0.076, 2.206, 13.072], [0.782, 9.922, 9.592], [5.78, 5.88, 22.8], [7.035, 2.378, 24.381], [8.556, 3.71, 19.732], [0.891, 2.102, 20.728], [8.503, 5.883, 22.986], [5.781, 2.379, 22.799], [5.743, 0.63, 24.756], [6.687, 5.238, 17.483], [5.741, 7.635, 24.756], [2.05, 0.519, 20.746], [2.149, 8.239, 14.085], [8.461, 5.426, 15.149], [0.488, 4.131, 24.748], [9.619, 7.631, 23.274], [6.378, 3.241, 16.795], [9.885, 7.644, 21.061], [9.986, 4.635, 13.387], [2.758, 8.665, 15.968], [5.849, 2.364, 20.595], [7.037, 9.377, 24.381], [2.5, 7.49, 17.487], [3.255, 2.382, 22.996], [5.783, 9.376, 22.798], [9.617, 4.131, 23.273], [0.489, 0.63, 24.748], [4.749, 7.557, 21.149], [8.505, 9.38, 22.988], [1.789, 4.07, 21.333], [3.902, 2.572, 16.542], [4.367, 7.634, 23.286], [7.273, 8.027, 20.315], [8.184, 7.629, 24.804], [2.929, 4.131, 24.808], [3.946, 9.192, 19.347], [5.741, 4.133, 24.756], [9.797, 4.303, 21.16], [8.182, 4.131, 24.8], [1.78, 9.38, 24.381], [7.832, 5.718, 19.357], [0.487, 7.631, 24.748], [4.751, 4.416, 18.015], [6.779, 4.194, 20.83], [0.713, 6.022, 20.677], [10.337, 6.242, 18.932], [8.839, 7.503, 18.98], [0.531, 5.875, 22.792], [2.626, 5.401, 19.584], [1.781, 5.879, 24.38], [7.036, 5.881, 24.381], [10.377, 2.728, 19.049], [5.023, 0.61, 21.148], [7.628, 1.97, 19.975], [9.618, 0.632, 23.275], [3.253, 9.383, 22.995], [2.928, 0.632, 24.81], [3.253, 5.882, 22.994], [0.528, 2.379, 22.794], [8.184, 0.63, 24.803], [4.369, 0.632, 23.287], [10.027, 0.609, 21.184], [6.311, 6.222, 20.691], [0.874, 9.483, 20.781], [5.576, 9.357, 20.337], [4.369, 4.133, 23.284], [1.428, 3.419, 16.143], [10.13, 2.875, 17.015], [10.032, 7.76, 14.608], [0.53, 9.376, 22.793], [8.501, 2.38, 22.987], [1.782, 2.38, 24.38], [2.927, 7.631, 24.809], [3.481, 7.323, 19.154], [4.649, 6.019, 14.844], [7.557, 3.974, 13.342], [4.293, 9.773, 16.706], [9.875, 0.874, 17.136], [8.315, 7.72, 15.226], [5.406, 6.498, 18.886], [6.576, 10.469, 13.915], [4.286, 4.014, 20.971], [7.831, 6.92, 17.233], [8.749, 0.269, 13.945], [2.602, 2.817, 19.449], [10.351, 9.938, 17.398], [5.049, 2.997, 17.506], [5.124, 2.034, 18.675], [1.935, 7.692, 20.548], [9.1, 3.041, 15.167], [3.588, 4.863, 15.046], [5.939, 5.661, 15.566], [6.3, 9.769, 18.303], [5.818, 9.934, 16.863], [6.472, 8.846, 15.897], [9.212, 8.924, 17.15], [8.595, 4.012, 17.69], [2.908, 4.043, 20.258], [3.057, 2.479, 14.142], [8.767, 4.234, 14.294], [0.099, 9.598, 18.892], [6.3, 0.69, 16.124]]}, "structure_after_r2SCAN": {"cell_angstrom": [10.5, 10.5, 30.0], "elements": "O O Si O O O O O O O Si O O O Si Si O O Si Si O O Si Si O O Si O Si Si O Si Si Si Si Si O Si Si O Si O Si O O O O O Si O O O O O O Si O O O O O O O Si O O Si O O O O O O Hf Hf Hf O O O Hf O O O O O Hf O O O Hf Hf Hf O O O Hf O O O O O Hf O O O O O O O Hf O O O O Hf O Hf O O Hf Hf O O O Hf O O O O O Hf O Hf Hf Hf Hf O Hf O O O Hf O Hf P O O O Pa O Pa O O O O P P O O O O O O P O O O P O P O O", "tags": "1010001011010010111101101000001110001111111110101111000010000010000101112211222121112211111212222121121221212212111112122111222222211112111222211111111111111111111111111111", "positions_angstrom": [[8.842, 8.867, 10.08], [10.096, 2.97, 6.113], [1.631, 9.073, 12.768], [10.276, 7.886, 8.237], [8.275, 9.634, 7.593], [0.673, 5.413, 7.355], [6.782, 3.858, 10.839], [6.567, 9.819, 5.448], [0.709, 5.909, 9.661], [0.942, 10.426, 13.371], [7.968, 6.648, 6.462], [5.192, 6.489, 13.142], [10.433, 0.871, 7.658], [6.603, 4.826, 8.454], [6.138, 7.419, 12.136], [10.237, 1.318, 6.103], [4.694, 10.32, 14.027], [1.662, 10.352, 16.331], [6.429, 3.417, 12.342], [3.463, 3.286, 12.667], [8.426, 7.992, 5.606], [6.487, 1.83, 12.524], [3.266, 3.765, 15.453], [3.906, 7.888, 8.012], [5.377, 8.812, 11.659], [9.047, 0.356, 5.479], [1.273, 0.52, 8.489], [5.052, 3.951, 6.633], [8.095, 9.594, 5.98], [8.754, 8.41, 8.545], [6.422, 6.488, 10.82], [4.1, 9.344, 10.773], [3.57, 1.696, 9.89], [2.573, 0.771, 5.949], [4.541, 2.48, 7.084], [5.128, 10.182, 6.114], [2.798, 9.429, 11.668], [10.115, 0.718, 12.925], [10.244, 9.502, 10.668], [7.316, 8.068, 13.032], [7.081, 5.207, 9.996], [4.508, 7.678, 15.181], [0.493, 3.685, 12.426], [3.501, 2.339, 11.363], [2.053, 4.123, 12.546], [2.347, 10.496, 7.385], [4.349, 0.29, 10.098], [4.578, 6.407, 7.864], [10.058, 4.709, 9.768], [10.554, 3.696, 10.894], [8.674, 5.477, 10.103], [9.797, 0.397, 11.361], [7.896, 7.128, 8.031], [5.435, 1.147, 6.795], [3.135, 2.264, 6.288], [9.962, 4.317, 7.076], [4.935, 3.984, 12.641], [4.354, 2.448, 8.69], [2.32, 7.533, 7.774], [6.473, 6.124, 6.105], [8.878, 5.3, 6.352], [1.109, 0.936, 5.268], [4.018, 8.308, 9.548], [0.96, 6.769, 8.249], [9.624, 3.639, 8.522], [4.681, 8.892, 6.999], [5.628, 5.337, 7.256], [2.022, 1.638, 9.376], [3.78, 10.468, 5.19], [0.459, 8.512, 11.727], [0.089, 2.257, 13.03], [0.829, 9.864, 9.518], [6.39, 6.507, 22.46], [7.644, 3.005, 24.041], [9.066, 4.282, 19.544], [1.537, 2.682, 20.404], [9.113, 6.509, 22.646], [6.39, 3.006, 22.459], [6.352, 1.256, 24.416], [7.309, 5.588, 17.127], [6.351, 8.262, 24.415], [2.57, 1.029, 20.212], [2.364, 8.417, 14.002], [8.554, 5.64, 15.008], [1.098, 4.758, 24.408], [10.229, 8.257, 22.934], [6.818, 3.558, 16.288], [10.45, 8.23, 20.726], [9.998, 4.751, 13.202], [3.272, 9.208, 15.636], [6.301, 3.012, 20.154], [7.647, 10.004, 24.041], [2.953, 8.128, 17.217], [3.865, 3.008, 22.655], [6.393, 10.002, 22.458], [10.227, 4.757, 22.933], [1.098, 1.257, 24.408], [5.315, 8.143, 20.824], [9.114, 10.006, 22.647], [2.376, 4.733, 20.982], [4.329, 3.264, 16.567], [4.977, 8.26, 22.946], [7.805, 8.479, 20.023], [8.794, 8.255, 24.464], [3.539, 4.757, 24.468], [4.616, 9.818, 19.114], [6.351, 4.76, 24.416], [10.408, 4.901, 20.838], [8.792, 4.757, 24.46], [2.39, 10.006, 24.041], [8.309, 6.2, 19.023], [1.097, 8.257, 24.408], [5.913, 4.394, 18.337], [7.397, 4.736, 20.681], [1.275, 6.624, 20.328], [10.809, 6.748, 18.623], [9.329, 8.024, 18.665], [1.141, 6.501, 22.452], [3.208, 5.987, 19.151], [2.391, 6.505, 24.04], [7.646, 6.507, 24.041], [10.941, 3.234, 18.787], [5.593, 1.252, 20.834], [8.087, 2.548, 19.633], [10.228, 1.258, 22.935], [3.862, 10.01, 22.655], [3.538, 1.258, 24.47], [3.863, 6.509, 22.654], [1.137, 3.005, 22.453], [8.794, 1.256, 24.463], [4.979, 1.258, 22.946], [10.614, 1.24, 20.837], [6.756, 6.693, 20.312], [1.34, 10.05, 20.413], [6.204, 9.95, 20.119], [4.979, 4.76, 22.944], [1.767, 3.803, 16.032], [10.517, 3.22, 16.83], [10.415, 7.656, 14.169], [1.14, 10.002, 22.453], [9.111, 3.006, 22.647], [2.392, 3.007, 24.04], [3.537, 8.257, 24.468], [4.051, 7.985, 18.806], [4.887, 6.338, 14.688], [7.581, 4.07, 13.343], [4.892, 9.987, 16.664], [10.239, 1.237, 16.897], [8.799, 7.996, 14.911], [5.838, 6.932, 18.486], [6.55, 10.525, 13.664], [4.892, 4.839, 20.713], [8.336, 7.35, 16.914], [8.794, 0.183, 13.735], [3.407, 3.387, 19.278], [10.839, 10.343, 17.047], [5.742, 3.191, 17.287], [5.78, 1.995, 18.201], [2.481, 8.3, 20.169], [9.318, 3.257, 15.071], [3.753, 5.264, 14.854], [6.105, 5.894, 15.451], [7.093, 10.087, 17.963], [6.389, 10.218, 16.631], [6.948, 9.132, 15.57], [9.848, 9.282, 16.576], [9.038, 4.422, 17.464], [3.531, 4.724, 19.962], [3.368, 2.724, 14.192], [8.843, 4.388, 14.203], [0.396, 9.913, 18.548], [6.668, 0.938, 15.717]]}, "run_times": ["melt and quench of 2 cells with the learned potential PET-MAD, 64 runs (172 atoms): 2,131 to 17,304 s each on 4 vCPUs (AMD EPYC, Intel Xeon).", "r²SCAN relaxation, 128 runs (172 atoms): 285 to 2,963 s each on 16 vCPUs (AMD EPYC, Intel Xeon).", "HSE06 single point, 4 runs (172 atoms): 396 to 627 s each on 16 vCPUs (AMD EPYC)."]}